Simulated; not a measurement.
{"formula": "K2UGeS4", "space_group": "P2/m", "property": "refractive index and optical absorption", "method": {"name": "r²SCAN+rVV10 by independent particles, moved to HSE06's gap, without excitons, local fields, phonons or spin–orbit coupling", "program": "dft", "known_error": "We have no test on magnets, and in our tests on 54 other crystals with direct gaps over 1.2 eV, it missed the refractive index measured below the gap by 3% on average."}, "notes": ["Spin–orbit coupling, which is left out, splits a partly filled f shell, and may change the gap and this spectrum markedly.", "The onsets share the error of HSE06's gap. We have no test on such magnets, and in our tests on four magnetic dioxides of actinides HSE06 missed the measured gap by 0.3 eV on average.", "The remaining notes are on the crystal's structure and ground state.", "A partly filled 5f shell has several states in r²SCAN, and a calculation can end in one that is up to 0.1 eV per atom above the lowest, with another gap and another ranking of the magnetic orders.", "The ground state's moments on uranium are the spins alone, without the orbital moments that spin–orbit coupling brings. The real moments on uranium, and their order, may be quite different, or they may vanish.", "r²SCAN puts the filled 5f levels of uranium too high and the empty ones too low, so the real gap may be much wider than r²SCAN's.", "r²SCAN+rVV10 can choose the wrong magnetic order, or give one to a crystal that really has none."], "caution": "Some of these results are doubtful; see the notes after them.", "values": {"refractive_index_at_long_wavelengths": 2.36, "electronic_permittivity": 5.57, "refractive_index_at_589_nm": 2.51, "refractive_index_at_589_nm_by_polarisation": {"perpendicular to the ab plane": 2.26, "along a": 2.57, "along b": 2.69}, "birefringence_at_long_wavelengths": 0.284, "birefringence_at_589_nm": 0.431, "abbe_number": null, "onset_of_direct_absorption_at_1_per_μm_eV": 2.63, "onset_above_band_gap_eV": 0.29, "onset_of_direct_absorption_at_10_per_μm_eV": 2.84, "direct_absorption_at_589_nm_per_μm": 0, "efficiency_of_an_ideal_solar_cell_0.5_μm_thick_by_direct_absorption_percent": 10.2}, "structure": {"cell": {"a": 6.977, "b": 4.07, "c": 7.505, "beta": 107.72}, "sites": [["K", "1a", 0, 0, 0], ["K", "1e", 0.5, 0.5, 0], ["U", "1f", 0, 0.5, 0.5], ["Ge", "1g", 0.5, 0, 0.5], ["S", "2m", 0.2321, 0, 0.702], ["S", "2n", 0.2581, 0.5, 0.3016]], "relaxed_in": "r²SCAN+rVV10", "starting_structure": "a calculated one from the Alexandria database"}, "ground_state": {"method": "r²SCAN+rVV10", "program": "dft", "energy_above_hull_meV_per_atom": 66, "magnetic_order": "antiferromagnetic", "kind_of_order_is_decided_in_this_method": false}, "notes_on_the_results": {"notes": ["Every transition is moved up by 1.52 eV, which makes the least direct gap 2.40 eV, as in HSE06. The band gap in HSE06 is 2.35 eV, and without phonons nothing is absorbed between the two.", "The transition across r²SCAN+rVV10's least direct gap is forbidden or nearly so: its Kane energy 2|p|²/m is under 0.01 eV. The first transition at that point whose mean Kane energy is 1 eV or more lies 2.76 eV higher.", "Some polarisation reaches 1 per μm at 2.47 eV, and at 3.31 eV all of them do, a spread of 0.84 eV. The first polarisation lies along b and the last at 16° from a, 90° apart.", "Up to 9 eV, the mean ε₂, smoothed by 0.1 eV, has peaks of 2.3 at 2.9 eV, 0.90 at 3.5 eV, 10 at 5.4 eV and 8.8 at 7.1 eV.", "The mean index rises by 0.1833 from 656 to 486 nm, for an Abbe number of 8.3, which doesn't count, since the crystal absorbs at or near those wavelengths.", "Sunlight (AM1.5G) offers 8.2 mA/cm² above the band gap of 2.35 eV, of which a film 500 nm thick on a mirror, with no reflection at its front, absorbs 5.4 by direct transitions. With only the radiative loss of a perfect absorber with that gap, a film's efficiency would be 10.2%. That is as uncertain as the absorption near the edge.", "The shift exceeds the gap that it corrects, so the strength of the absorption near the edge is uncertain. Where that absorption is strong, the index is uncertain too, even at long wavelengths. In a magnet one shift for all transitions is crude, and those within an ion's own shell, which colour many such crystals, are missing. With uranium, spin–orbit coupling could lower the edge by anything from almost nothing to about 1.2 eV, and no value from this spectrum is corrected for that. If p, d or f levels of uranium form a band edge, spin–orbit coupling mixes them, which can brighten a weak or forbidden transition, though not one that parity forbids, and can shrink the spread between polarisations. r²SCAN+rVV10 misplaces the f levels of uranium, so the transitions from or to them are unreliable.", "The remaining notes are on the crystal's structure and ground state.", "The magnetic order is undecided, since the lowest states are too close to rank with confidence.", "The gap depends on the order: in r²SCAN+rVV10 and on the same k-points, another state, with a net moment of 2.0 μB per formula unit, has a gap that is 0.05 eV narrower."]}, "run_times": {"this_property": ["HSE06 single point with band energies, 2 runs (16 atoms, 18 k-points, bands at 7 k-points, spin-polarised): 6.7 to 26 min each on 16 vCPUs (Intel Xeon).", "PBEsol+U single point, 2 runs (16 atoms, 8 k-points, spin-polarised): 19 s to 1.9 min each on 4 vCPUs (Intel Xeon).", "PBEsol+U search for the lowest filling of the orbitals (16 atoms, 8 k-points, spin-polarised, light settings): 6.6 min on 4 vCPUs (Intel Xeon).", "r²SCAN+rVV10 single point with independent-particle optics, 2 runs (16 atoms, 100 k-points, spin-polarised): 67 s (1 k-point for the optics, 49 empty bands) and 21 min (98 empty bands, k·p interpolation between the k-points) on 16 vCPUs (Intel Xeon).", "Together these used 15 vCPU-hours."]}}